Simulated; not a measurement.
{"formula": "Fe2NiPt4Cu", "space_group": "P4mm", "property": "electric field gradients and quadrupole couplings", "method": {"name": "r²SCAN", "program": "our DFT code", "known_error": "These runs use our DFT code's usual PAW data, as the ground state did."}, "notes": ["The gradients are for atoms at rest. Vzz is the tensor's principal value of largest size. A coupling is the size of eQVzz/h, for the isotope's tabulated quadrupole moment Q (Stone, IAEA, INDC(NDS)-0833, 2021). A site's number counts its element's sites in the structure's order.", "Spin–orbit coupling is left out, which can move the gradients at and beside Pt. In our tests it moved some heavy elements' by next to nothing, and Bi's in Bi₂Se₃ by over half.", "The gradients are those of the magnetic state, whose order, uneven filling of the orbitals or slight distortion can give a site a gradient or an asymmetry that the structure's symmetry forbids. Where it makes a site's atoms differ, the largest is given. An NQR line leaves out the hyperfine field of that order, which would split it.", "The remaining notes are on the crystal's structure and ground state.", "r²SCAN puts the magnetic metals Cr, Fe and Co too low in energy beside many of their compounds, so one that has been made can seem unstable, most of all where that element is among its competing phases.", "r²SCAN can give a metal moments that are too large, or that the real one lacks, and can choose the wrong order."], "values": {"sites": {"Fe1": {"Vzz_1e21_V_per_m2": 2.09, "asymmetry": 0.0}, "Fe2": {"Vzz_1e21_V_per_m2": 2.57, "asymmetry": 0.0}, "Ni": {"Vzz_1e21_V_per_m2": 4.57, "asymmetry": 0.0, "isotope": "61Ni", "quadrupole_coupling_size_MHz": 17.9, "highest_NQR_line_MHz": 8.95}, "Pt1": {"Vzz_1e21_V_per_m2": 6.91, "asymmetry": 0.0, "Vzz_axis": "along c"}, "Pt2": {"Vzz_1e21_V_per_m2": 7.68, "asymmetry": 0.0, "Vzz_axis": "along c"}, "Pt3": {"Vzz_1e21_V_per_m2": 7.58, "asymmetry": 0.0, "Vzz_axis": "along c"}, "Pt4": {"Vzz_1e21_V_per_m2": 13.4, "asymmetry": 0.0, "Vzz_axis": "along c"}, "Cu": {"Vzz_1e21_V_per_m2": -0.67, "asymmetry": 0.0, "isotope": "63Cu", "quadrupole_coupling_size_MHz": 3.58, "highest_NQR_line_MHz": 1.79}}}, "structure": {"cell": {"a": 2.732, "c": 14.584}, "sites": [["Fe", "1a", 0, 0, 0], ["Fe", "1a", 0, 0, 0.2555], ["Ni", "1a", 0, 0, 0.5064], ["Pt", "1b", 0.5, 0.5, 0.1281], ["Pt", "1b", 0.5, 0.5, 0.3826], ["Pt", "1b", 0.5, 0.5, 0.6256], ["Pt", "1b", 0.5, 0.5, 0.8756], ["Cu", "1a", 0, 0, 0.7496]], "relaxed_in": "r²SCAN", "starting_structure": "a calculated one from the Materials Project"}, "ground_state": {"method": "r²SCAN", "program": "our DFT code", "energy_above_hull_meV_per_atom": 64, "magnetic_order": "ferromagnetic"}, "notes_on_the_results": {"notes": ["By Löwdin's projections in our DFT code, Pt2's d orbitals hold 9.05 electrons, and dxy + dx²−y² − (dxz + dyz)/2 − dz² is −0.06, with z along the axis of Vzz; Pt3's d orbitals hold 9.09 electrons, and dxy + dx²−y² − (dxz + dyz)/2 − dz² is −0.10, with z along the axis of Vzz; Pt4's d orbitals hold 9.10 electrons, and dxy + dx²−y² − (dxz + dyz)/2 − dz² is −0.07, with z along the axis of Vzz. These counts move charge from anions to cations, so they compare only between sites with like neighbours, and to about 0.03 electron. A positive imbalance makes Vzz more positive, but uneven p orbitals, which aren't counted, often outweigh it.", "The gradient at Pt1, Pt2, Pt3 and Pt4 is what is left of large parts that cancel.", "The gradient at Ni is less sure than the known error says. In our repeats of gradients over 0.3 × 10²¹ V/m² that passed our other checks, our DFT code's and VASP's sizes differed by over a quarter at 17 of 48 sites of Ni, against 4% of the sites of most other elements.", "At Fe1, Fe2, Ni and Cu, a coarser mesh of k-points may change the gradient by up to a quarter, or by 0.04 × 10²¹ V/m² where it is small.", "We haven't compared a gradient at Pt1, Pt2, Pt3 and Pt4 with measurement, so the known error doesn't cover it."]}, "run_times": {"this_property": ["Our DFT code, r²SCAN single point with electric field gradients (8 atoms, 3,528 k-points, spin-polarised): 2.9 min on 16 vCPUs (Intel Xeon).", "Our DFT code, r²SCAN single point with electric field gradients on a coarser k-mesh as a check (8 atoms, 1,734 k-points, spin-polarised): 5.4 min on 4 vCPUs (Intel Xeon).", "Our DFT code, r²SCAN single point (8 atoms, 784 k-points, spin-polarised): 3.6 min on 4 vCPUs (AMD EPYC).", "Together these used 82 vCPU-minutes."]}}